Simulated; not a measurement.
{"title": "On β-ZrF₄(100), one Zr atom takes 3 Br in exchange for the surface's halide", "sort": "ligand exchange", "process": "A model of a step in thermal atomic layer etching. Materials and reagents are varied systematically, so this pair needn't be a known or workable etch.", "surface": "β-ZrF₄(100). The reacting atom is one of the top Zr atoms, chosen for its low coordination. It starts with 6 F as neighbours, of which 1 F is terminal.", "notation": "Each energy is that of its equation's right side less the left, so it's negative where energy is released. What isn't in square brackets is a gas.", "series": [{"series": "On fluorides and fluorinated surfaces, a metal atom takes 3 Br in exchange for the surface's halide", "what_changes": "the surface", "here": "β-ZrF₄(100)"}, {"series": "On surfaces of ZrF₄, a metal atom takes 3 Br in exchange for the surface's halide", "what_changes": "the face or the site", "here": "β-ZrF₄(100)"}, {"series": "On β-ZrF₄(100), one Zr atom takes 3 of an anionic ligand in exchange for the surface's halide", "what_changes": "the ligand", "here": "Br"}, {"series": "On β-ZrF₄(100), one Zr atom takes one Br after another", "what_changes": "their number", "here": 3}], "method": {"slab": "The slab was cut from the crystal, at r²SCAN+rVV10's lattice, as a stoichiometric and nonpolar one whose ending the learned potential PET-MAD chose. Both its sides were relaxed in r²SCAN+rVV10 before its lowest atoms were held. For this record DFT relaxed all but the 54 held atoms of the slab's 160 (Zr₃₂F₁₂₈), in a periodic cell of 12.59 by 12.59 Å at 75° (1.54 nm²) that is 32.5 Å high.", "dft": "Plane-wave PAW DFT in our DFT code, with a cutoff of 570 eV (around which the plane waves fade out), the Γ point alone, Gaussian smearing of 0.02 eV and a dipole correction. Each gas is one molecule in a box, at the same cutoff. Structures were converged on r²SCAN+rVV10's own forces, to 0.03 eV/Å unless a doubt says otherwise, by our optimiser, in which a learned potential only chooses the next point. Each energy is then a single point with a search for lower electronic states, magnetic ones included. The values in HSE06-D3(BJ), rev-vdW-DF2, RPBE and ωB97M-V are such single points on r²SCAN+rVV10's structures, and not those methods' own minima or saddles. RPBE has no dispersion term, so can put a state that dispersion binds, as it does a large adsorbed molecule, far too high.", "search": "Each changed surface was searched with the potential PET-MAD-S 1.6, learned from r²SCAN without spin, with D3(BJ) added, in 432 to 480 relaxations from random starts, short hot dynamics, ligands placed anew and hops of anions. Only forms in which every ligand is whole and bonded to the reacting atom, and no other metal atom has moved by over 1.6 Å, were counted. Those counts include a deeper search, from new starts and with more moves of anions, for the surface with 2 Br on its Zr atom and 2 F fewer, the surface with 3 Br on its Zr atom and 3 F fewer and the surface without its Zr atom and 4 F. The vacancy was also searched without the limit on moves, which gained 0.1 eV at most. Molecules' shapes and spins were searched with the learned potential OrbMol-v2. DFT relaxed the lowest one or few of each, and its own lowest is given. A lower form may exist.", "crystal": "The bulk crystal is ZrF₄ in the space group C2/c, relaxed in r²SCAN+rVV10, with a 3×3×4 mesh of k-points."}, "known_errors": ["This sort missed our check against the temperatures at which chlorosilanes and TiCl₄ begin to etch fluoride powders, which tests only an order. Over 17 cases, the energy of an atom's whole removal from one flat face in r²SCAN+rVV10 put 28 of 38 like pairs (74%) in the measured order, where the mark was 75% and chance gives 50%. Those cases rest on seven slabs, and no other ligand or sort of surface was tested.", "A search with twice the effort and another seed led DFT to a form of one of the changed surfaces over 0.1 eV lower in 11 of 46 repeated cases (by up to 1.33 eV). Those repeats were made without any deeper search. On halides, slabs with 1.5 to 2.1 times the atoms changed 12 cases' energies by 0.076 eV on average (2.1% of their mean size), and by at most 0.22. VASP, on the same structures and where it found the same total moments, changed 26 cases' energies by 0.035 eV on average (1.3% of their mean size), and by at most 0.18. A finer k-mesh changed 24 cases' energies by 0.007 eV on average (0.2% of their mean size), and by at most 0.08.", "With two or more ligands on the atom, one search alone can miss a far lower form. ", "Molecules and crystals passed our check of the changes between like cases, against measured or tabulated enthalpies, which include the vibrations that these energies lack. r²SCAN+rVV10's mean errors, with their shares of the enthalpies' mean size, were 0.17 eV (5%) for 19 sublimations of halides, 0.10 eV (9%) for 13 gaseous dimers and adducts, 0.31 eV (33%) for 9 gas reactions that each exchange two to four F for Cl (half of it from InF₃ alone) and 0.33 eV (35%) for 4 reactions that form gaseous acetylacetonates. In the first two groups its values mostly lie above the enthalpies. On r²SCAN+rVV10's structures the four shares were 4, 8, 50 and 52% in HSE06-D3(BJ); 11, 10, 39 and 46% in rev-vdW-DF2; 43, 42, 41 and 53% in RPBE; 4, 5, 35 and 24% in ωB97M-V.", "Energies are electronic ones, extrapolated to no smearing, with no zero-point, thermal or entropy terms and no spin–orbit coupling. They hold for this slab and coverage, and the slab's size wasn't varied for this case.", "These are differences between minima. No barrier was calculated, nor any decomposition of the ligands, and each gas is the one written molecule, though some would condense or form larger ones."], "values": [{"quantity": "energy to take up the last ligand from its acid", "definition": "[the surface with 2 Br on its Zr atom and 2 F fewer] + HBr → [the surface with 3 Br on its Zr atom and 3 F fewer] + HF", "eV": {"r²SCAN+rVV10": 0.64, "HSE06-D3(BJ)": 0.48, "rev-vdW-DF2": 0.66, "RPBE": 0.91, "ωB97M-V": 0.64}, "agreement": "The 4 methods with dispersion agree on the sign, and span 0.18 eV, or 28% of r²SCAN+rVV10's value. RPBE, without dispersion, has the same sign as r²SCAN+rVV10."}, {"quantity": "energy for the atom to leave with its ligands", "definition": "[the surface with 3 Br on its Zr atom and 3 F fewer] → [the surface without its Zr atom and 4 F] + ZrFBr₃", "eV": {"r²SCAN+rVV10": 2.75, "HSE06-D3(BJ)": 2.59, "rev-vdW-DF2": 1.86, "RPBE": -0.7, "ωB97M-V": 2.89}, "agreement": "The 4 methods with dispersion agree on the sign, and span 1.03 eV, or 37% of r²SCAN+rVV10's value. RPBE, without dispersion, has the opposite sign to r²SCAN+rVV10."}, {"quantity": "energy for the atom to leave as its plain halide", "definition": "[the starting surface] → [the surface without its Zr atom and 4 F] + ZrF₄", "eV": {"r²SCAN+rVV10": 3.45, "HSE06-D3(BJ)": 3.1, "rev-vdW-DF2": 2.56, "RPBE": 0.65, "ωB97M-V": 3.49}, "agreement": "The 4 methods with dispersion agree on the sign, and span 0.93 eV, or 27% of r²SCAN+rVV10's value. RPBE, without dispersion, has the same sign as r²SCAN+rVV10."}, {"quantity": "energy of the whole removal from this site", "definition": "[the starting surface] + 3 HBr → [the surface without its Zr atom and 4 F] + ZrFBr₃ + 3 HF", "eV": {"r²SCAN+rVV10": 3.98, "HSE06-D3(BJ)": 3.43, "rev-vdW-DF2": 3.22, "RPBE": 1.35, "ωB97M-V": 4.13}, "agreement": "The 4 methods with dispersion agree on the sign, and span 0.91 eV, or 23% of r²SCAN+rVV10's value. RPBE, without dispersion, has the same sign as r²SCAN+rVV10."}, {"quantity": "energy of the whole removal from the bulk crystal", "definition": "[one Zr atom's share of the bulk crystal] + 3 HBr → ZrFBr₃ + 3 HF", "eV": {"r²SCAN+rVV10": 3.12, "HSE06-D3(BJ)": 2.62, "rev-vdW-DF2": 2.55, "RPBE": 1.08, "ωB97M-V": 3.26}, "agreement": "The 4 methods with dispersion agree on the sign, and span 0.71 eV, or 23% of r²SCAN+rVV10's value. RPBE, without dispersion, has the same sign as r²SCAN+rVV10."}, {"quantity": "energy to take up the last ligand from another reagent", "definition": "[the surface with 2 Br on its Zr atom and 2 F fewer] + SiBr₄ → [the surface with 3 Br on its Zr atom and 3 F fewer] + SiFBr₃", "eV": {"r²SCAN+rVV10": 0.09, "HSE06-D3(BJ)": 0.08, "rev-vdW-DF2": 0.18, "RPBE": 0.45, "ωB97M-V": 0.1}, "agreement": "The 4 methods with dispersion agree on the sign, and span 0.10 eV. RPBE, without dispersion, has the same sign as r²SCAN+rVV10."}, {"quantity": "energy of the whole removal from this site by that reagent", "definition": "[the starting surface] + 3 SiBr₄ → [the surface without its Zr atom and 4 F] + ZrFBr₃ + 3 SiFBr₃", "eV": {"r²SCAN+rVV10": 2.33, "HSE06-D3(BJ)": 2.22, "rev-vdW-DF2": 1.78, "RPBE": -0.02, "ωB97M-V": 2.53}, "agreement": "The 4 methods with dispersion agree on the sign, and span 0.75 eV, or 32% of r²SCAN+rVV10's value."}], "notes": ["In the search for the surface with 2 Br on its Zr atom and 2 F fewer, the learned potential met a form 0.18 eV below its own lowest, in which a ligand was no longer bonded to the reacting atom, and which DFT didn't calculate. That form was passed over, so the state may be metastable.", "In the search for the surface with 3 Br on its Zr atom and 3 F fewer, the learned potential met a form 0.57 eV below its own lowest, in which a ligand was no longer bonded to the reacting atom, and which DFT didn't calculate. That form was passed over, so the state may be metastable."], "states": {"about": "All of these are r²SCAN+rVV10's, unless a key names another method. An atom's number is its place in the cell, and a bonded neighbour is any atom within about 1.3 times the sum of the covalent radii. A slab's gap and edges are those of the whole thin slab at its k-points, surface states and underside included, so they aren't the material's own. Where a molecule has no bound empty level, its LUMO is a state of its box. The dipole is the whole cell's, and is positive where its positive end is on top. Numbers differ from state to state. Positions are those of the reacting atom, its ligands and their bonded neighbours, or of the atoms around a vacancy, with the vacuum along +z.", "each": [{"state": "the starting surface", "formula": "Zr₃₂F₁₂₈", "bonded_neighbours_Å": {"Zr25": "F143 1.87, F133 2.02, F110 2.03, F119 2.04, F124 2.05, F116 2.12"}, "bonds_that_tie_it_to_the_surface_Å": {"Zr25": [2.02, 2.03, 2.04, 2.05, 2.12]}, "bader_charges_e": {"Zr25": 2.88}, "gap_eV": {"r²SCAN+rVV10": 5.56, "HSE06-D3(BJ)": 7.06}, "band_edges_from_the_vacuum_eV": {"r²SCAN+rVV10": {"highest_filled": -10.82, "lowest_empty": -5.26}, "HSE06-D3(BJ)": {"highest_filled": -11.98, "lowest_empty": -4.92}}, "dipole_e_Å": 0.01, "positions_Å": "Zr25 15.18 11.83 17.91; F110 17.09 11.22 18.23; F116 15.98 12.85 16.23; F119 13.26 11.81 17.20; F124 15.23 10.32 16.52; F133 14.82 13.74 18.44; F143 14.66 11.03 19.52"}, {"state": "the surface with 2 Br on its Zr atom and 2 F fewer", "formula": "Zr₃₂Br₂F₁₂₆", "other_starts_relaxed_by_dft_lie_higher_by_eV": [0.03, 0.17, 0.29, 0.34], "bonded_neighbours_Å": {"Zr25": "F119 2.11, F124 2.13, F116 2.16, F133 2.21, F110 2.22, Br159 2.49, Br160 2.58"}, "bonds_that_tie_it_to_the_surface_Å": {"Zr25": [2.11, 2.13, 2.16, 2.21, 2.22]}, "ligands'_bonds_to_metal_atoms_Å": ["Br: Br159–Zr25 2.49", "Br: Br160–Zr25 2.58"], "rise_from_its_starting_place_Å": 0.07, "bader_charges_e": {"Zr25": 2.64, "Br159": -0.51, "Br160": -0.57, "sum over the ligands": -1.08}, "gap_eV": {"r²SCAN+rVV10": 2.9, "HSE06-D3(BJ)": 3.78}, "dipole_e_Å": 0.0}, {"state": "the surface with 3 Br on its Zr atom and 3 F fewer", "formula": "Zr₃₂Br₃F₁₂₅", "other_starts_relaxed_by_dft_lie_higher_by_eV": [0.25, 0.3, 0.76, 0.92], "bonded_neighbours_Å": {"Zr25": "F118 2.09, F123 2.11, F115 2.18, F132 2.18, Br158 2.50, Br159 2.56, Br160 2.98"}, "bonds_that_tie_it_to_the_surface_Å": {"Zr25": [2.09, 2.11, 2.18, 2.18]}, "ligands'_bonds_to_metal_atoms_Å": ["Br: Br158–Zr25 2.50", "Br: Br159–Zr25 2.56", "Br: Br160–Zr24 2.60, Br160–Zr25 2.98"], "rise_from_its_starting_place_Å": 0.1, "bader_charges_e": {"Zr25": 2.58, "Br158": -0.51, "Br159": -0.56, "Br160": -0.59, "sum over the ligands": -1.67}, "gap_eV": {"r²SCAN+rVV10": 2.91, "HSE06-D3(BJ)": 3.81}, "band_edges_from_the_vacuum_eV": {"r²SCAN+rVV10": {"highest_filled": -8.13, "lowest_empty": -5.22}, "HSE06-D3(BJ)": {"highest_filled": -8.67, "lowest_empty": -4.86}}, "dipole_e_Å": 0.04, "positions_Å": "Zr24 13.94 15.90 17.92; Zr25 15.18 11.77 18.01; F115 15.88 12.85 16.26; F118 13.32 11.71 17.07; F123 15.34 10.36 16.45; F132 16.96 10.55 18.34; Br158 14.30 10.23 19.77; Br159 16.74 13.43 19.18; Br160 13.26 13.72 19.17"}, {"state": "HBr", "formula": "HBr", "bonded_neighbours_Å": {"H1": "Br2 1.42"}, "bader_charges_e": {"H1": 0.13, "Br2": -0.13}}, {"state": "HF", "formula": "HF", "bonded_neighbours_Å": {"H1": "F2 0.92"}, "bader_charges_e": {"H1": 0.72, "F2": -0.72}}, {"state": "the surface without its Zr atom and 4 F", "formula": "Zr₃₁F₁₂₄", "other_starts_relaxed_by_dft_lie_higher_by_eV": [0.0, 0.06, 0.11, 0.2], "bonded_neighbours_Å": {"F121": "Zr27 1.91", "F129": "Zr24 1.89", "F109": "Zr21 1.89", "Zr24": "F139 1.89, F129 1.89, F114 2.02, F115 2.12, F140 2.15, F120 2.17", "Zr21": "F109 1.89, F137 1.89, F138 2.05, F110 2.08, F112 2.13, F124 2.15", "Zr23": "F144 1.86, F111 2.04, F113 2.07, F116 2.07, F132 2.08, F123 2.09", "Zr26": "F89 2.03, F69 2.04, F120 2.05, F91 2.05, F67 2.09, F131 2.10, F128 2.11", "F116": "Zr23 2.07, Zr7 2.21"}, "gap_eV": {"r²SCAN+rVV10": 5.34, "HSE06-D3(BJ)": 6.87}, "dipole_e_Å": -0.05, "positions_Å": "Zr21 18.72 9.60 18.00; Zr23 11.12 11.19 16.97; Zr24 13.94 15.61 17.89; Zr26 16.74 14.57 15.05; F109 17.22 10.01 19.06; F116 12.07 10.85 15.17; F121 15.20 10.43 16.27; F129 13.27 13.93 18.42"}, {"state": "ZrFBr₃", "formula": "ZrBr₃F", "bonded_neighbours_Å": {"Zr1": "F2 1.88, Br5 2.48, Br3 2.48, Br4 2.48"}, "bader_charges_e": {"Zr1": 2.34, "F2": -0.66, "Br3": -0.56, "Br4": -0.56, "Br5": -0.56}, "homo_lumo_gap_eV": {"r²SCAN+rVV10": 4.68, "HSE06-D3(BJ)": 5.45}, "positions_Å": "Zr1 7.81 7.92 7.97; F2 7.53 6.28 8.84; Br3 7.82 9.73 9.67; Br4 5.98 8.29 6.34; Br5 9.99 7.84 6.80"}, {"state": "ZrF₄", "formula": "ZrF₄", "bonded_neighbours_Å": {"Zr1": "F5 1.90, F3 1.90, F2 1.90, F4 1.90"}, "bader_charges_e": {"Zr1": 2.75, "F5": -0.69}}, {"state": "SiBr₄", "formula": "SiBr₄", "bonded_neighbours_Å": {"Si1": "Br4 2.19, Br3 2.19, Br5 2.19, Br2 2.19"}, "bader_charges_e": {"Si1": 2.72, "Br5": -0.68}}, {"state": "SiFBr₃", "formula": "SiBr₃F", "bonded_neighbours_Å": {"Si1": "F2 1.58, Br3 2.18, Br4 2.18, Br5 2.18"}, "bader_charges_e": {"Si1": 2.94, "F2": -0.86, "Br5": -0.69}}]}, "run_times": ["r²SCAN+rVV10 relaxation in our DFT code, with the learned potential PET-MAD choosing the steps, 22 runs (155 to 160 atoms): 52 to 510 s each on 16 vCPUs (AMD EPYC, Intel Xeon).", "r²SCAN+rVV10 single point in our DFT code, with a search for lower electronic states, 22 runs (155 to 160 atoms): 105 to 1,287 s each on 16 vCPUs (AMD EPYC, AMD EPYC 9755, Intel Xeon).", "search for low forms with the learned potential PET-MAD and D3(BJ), 7 runs (155 to 160 atoms): 1,900 to 3,432 s each on 16 vCPUs (AMD EPYC, Intel Xeon).", "search for low forms with the learned potential PET-MAD and D3(BJ), 3 runs (155 to 160 atoms): 2,904 to 3,748 s each on 32 vCPUs (AMD EPYC).", "rev-vdW-DF2 single point in our DFT code, with a search for lower electronic states, 5 runs (155 to 160 atoms): 51 to 175 s each on 16 vCPUs (AMD EPYC, AMD EPYC 9755, Intel Xeon).", "RPBE single point in our DFT code, with a search for lower electronic states, 5 runs (155 to 160 atoms): 42 to 118 s each on 16 vCPUs (AMD EPYC, Intel Xeon).", "HSE06-D3(BJ) single point in our DFT code, with a search for lower electronic states, 2 runs (155 to 160 atoms): 21 to 23 s each on one H200.", "ωB97M-V single point in our DFT code, with a search for lower electronic states (160 atoms): 59 s on one H200.", "HSE06-D3(BJ) single point in our DFT code, with a search for lower electronic states, 2 runs (160 atoms): 555 to 1,263 s each on 16 vCPUs (AMD EPYC, AMD EPYC 9755).", "ωB97M-V single point in our DFT code, with a search for lower electronic states, 2 runs (160 atoms): 4,062 to 5,291 s each on 16 vCPUs (AMD EPYC 9755, Intel Xeon).", "search for a molecule's low forms with the learned potential OrbMol-v2, 6 runs (2 to 5 atoms): 9 to 16 s each on 8 vCPUs (AMD EPYC, Intel Xeon).", "r²SCAN+rVV10 relaxation of a molecule in our DFT code, with the learned potential OrbMol-v2 choosing the steps, 6 runs (2 to 5 atoms): 12 to 43 s each on 16 vCPUs (AMD EPYC, Intel Xeon).", "r²SCAN+rVV10 single point of a molecule in our DFT code, with a search for lower electronic states, 6 runs (2 to 5 atoms): 32 to 74 s each on 8 vCPUs (AMD EPYC, Intel Xeon).", "rev-vdW-DF2 single point of a molecule in our DFT code, with a search for lower electronic states, 6 runs (2 to 5 atoms): 18 to 37 s each on 8 vCPUs (AMD EPYC, Intel Xeon).", "RPBE single point of a molecule in our DFT code, with a search for lower electronic states, 6 runs (2 to 5 atoms): 9 to 19 s each on 8 vCPUs (AMD EPYC, Intel Xeon).", "HSE06-D3(BJ) single point of a molecule in our DFT code, with a search for lower electronic states, 2 runs (2 atoms): 19 to 21 s each on 8 vCPUs (AMD EPYC).", "ωB97M-V single point of a molecule in our DFT code, with a search for lower electronic states, 2 runs (2 atoms): 59 to 66 s each on 8 vCPUs (AMD EPYC).", "HSE06-D3(BJ) single point in our DFT code, with a search for lower electronic states (155 atoms): 22 s on one H100.", "ωB97M-V single point in our DFT code, with a search for lower electronic states, 2 runs (155 atoms): 62 to 63 s each on one H100.", "HSE06-D3(BJ) single point of a molecule in our DFT code, with a search for lower electronic states (5 atoms): 46 s on 16 vCPUs (Intel Xeon).", "ωB97M-V single point of a molecule in our DFT code, with a search for lower electronic states (5 atoms): 55 s on 16 vCPUs (AMD EPYC).", "HSE06-D3(BJ) single point of a molecule in our DFT code, with a search for lower electronic states, 3 runs (5 atoms): 11 to 12 s each on one H200.", "ωB97M-V single point of a molecule in our DFT code, with a search for lower electronic states, 2 runs (5 atoms): 14 to 17 s each on one H200.", "ωB97M-V single point of a molecule in our DFT code, with a search for lower electronic states (5 atoms): 17 s on one H100.", "r²SCAN+rVV10 single point of the bulk crystal in our DFT code, with a search for lower electronic states (30 atoms): 18 s on 16 vCPUs (AMD EPYC).", "rev-vdW-DF2 single point of the bulk crystal in our DFT code, with a search for lower electronic states (30 atoms): 11 s on 16 vCPUs (AMD EPYC).", "RPBE single point of the bulk crystal in our DFT code, with a search for lower electronic states (30 atoms): 10 s on 16 vCPUs (AMD EPYC).", "HSE06-D3(BJ) single point of the bulk crystal in our DFT code, with a search for lower electronic states (30 atoms): 23 s on one H200.", "ωB97M-V single point of the bulk crystal in our DFT code, with a search for lower electronic states (30 atoms): 36 s on one H200."]}